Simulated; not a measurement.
{"formula": "Li5PaO5", "space_group": "C2/m", "property": "band gap", "method": {"name": "HSE06, without phonons or spin–orbit coupling, but for the values that name the coupling", "program": "dft", "known_error": "In our three tests on gaps that end in an empty f level, HSE06 without spin–orbit coupling lay 0 to 1.1 eV above the measured optical gap."}, "notes": ["HSE06's band edges were sought on its k-mesh, at points where the ground state's bands lie at or near their edges, and where its own levels pointed to a narrower gap. So a place that symmetry doesn't fix is usually taken from those bands, and is only rough.", "The change that spin–orbit coupling makes to the gap is from HSE06 made self-consistent with it.", "Coordinates of k are in the reciprocal axes of the conventional cell.", "The remaining notes are on the crystal's structure and ground state.", "Few compounds of Pa have been made, so a missing competing phase is likelier than usual."], "structure": {"cell": {"a": 10.162, "b": 4.373, "c": 6.1, "beta": 111.26}, "sites": [["Li", "2a", 0, 0, 0], ["Li", "4i", 0.2792, 0, 0.1528], ["Li", "4i", 0.3093, 0, 0.642], ["Pa", "2c", 0, 0, 0.5], ["O", "2d", 0, 0.5, 0.5], ["O", "4i", 0.1483, 0, 0.3153], ["O", "4i", 0.1739, 0, 0.8235]], "relaxed_in": "r²SCAN", "starting_structure": "a calculated one from the Alexandria database"}, "values": {"band_gap_eV": 4.99, "gap_type": "indirect", "valence_top_at": "zone-boundary point k = (1, 0, −0.5)", "conduction_bottom_at": "near k = (0, 0.59, 0)", "least_direct_gap_eV": 5.13, "least_direct_gap_at": "Γ", "band_gap_with_spin_orbit_eV": 4.7, "gap_type_with_spin_orbit": "indirect, but nearly direct", "least_direct_gap_with_spin_orbit_eV": 4.72}, "ground_state": {"method": "r²SCAN", "program": "dft", "energy_above_hull_meV_per_atom": 19, "band_gap_eV": 3.54, "band_gap_with_spin_orbit_eV": 3.26, "magnetic_order": "none"}, "run_times": {"this_property": ["HSE06 single point with band energies, 2 runs (11 atoms, 36 k-points): 23 s (bands at 2 k-points) and 41 s (bands at 6 k-points) on 16 vCPUs (Intel Xeon).", "HSE06+SOC single point with band energies (11 atoms, 36 k-points, bands at 2 k-points): 86 s on 16 vCPUs (Intel Xeon).", "Together these used 40 vCPU-minutes."]}}